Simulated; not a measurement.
{"property": "adsorption energy", "adsorbate": "SiH3(NMe2)", "adsorbate_name": "(dimethylamino)silane", "adsorbate_formula": "C2H9NSi", "surface": "bare Cu(110)", "series": ["Adsorption of SiH3(NMe2) on bare Cu, changing the face"], "definition": "The energy of the slab with one adsorbate, less those of the relaxed clean slab and the free adsorbate, so that a negative one means binding. It has no zero-point, thermal or spin–orbit term.", "method": "Plane-wave PAW DFT, with a dipole correction and Gaussian smearing of 0.2 eV, extrapolated to none. r²SCAN+rVV10 relaxed the slabs at a cutoff of 570 eV with a shifted 2×2 mesh, and their energies are single points with a shifted 4×4 mesh. rev-vdW-DF2 and vdW-DF2 each relaxed the lowest structure and its references again, with no search of its own (so a looser form may be lower in it) and with the slab scaled to its own lattice, at 510 eV (570 for vdW-DF2). The free adsorbate is in a box, at Γ with 0.01 eV of smearing, relaxed from a conformer that the learned potential OrbMol chose. The DFT code's cutoffs are the middle of a smooth edge, and its single points have its search for lower electronic states. The slab's runs have no spin.", "slab": "The slab was cut from the bulk crystal, with 6 atomic layers. The lowest 2 are held at the bulk's places. Its cell has 72 Cu, and one adsorbate on one side, which is 0.93 per nm².", "search": "The learned potential PET-MAD with D3 and another learned potential proposed poses from 240 starts and 48 further moves. DFT took a few steps in 13 trials, and went on to relax 5. The search was for the whole molecule, and didn't look for its reactions, whose products may lie much lower. Starts were put in contact, so a barrier may lie between the gas and a structure here.", "known_errors": "Against 16 measured energies of NH₃ and small organic molecules on Cu, Ag, Au and Pt, r²SCAN+rVV10 failed our check. It missed them by 0.22 eV on average (31% of their mean), always binding too strongly, and changes between like cases by 0.22 eV (42%). The other methods' errors in the energies were 11% in rev-vdW-DF2, 34% in vdW-DF2 and 55% in RPBE (4 cases). None of those adsorbates had Si. Against the RPA on its own structures, on Cu, Ru, Mo and TiN, r²SCAN+rVV10 bound molecules more strongly by 0.42 eV on average (44%, in 38 cases), and atoms and radicals by 0.45 eV (12%, in 17). rev-vdW-DF2 did so by 21% and 13%. In 70 random cases, two searches that were at least as thorough as this one differed by over 0.05 eV in five (by up to 1.2 eV, or about 50%), and in a sixth only one of them found a minimum with the molecule whole. So a lower structure is missed in a few per cent or more. In 25 cases, 1.3 to 2 times the area moved the energy by 0.02 eV on average (1%), and 0.19 at most. On ten metallic faces two more held layers moved CO's and O's energies by 0.06 eV on average (2%), and by 0.13 at most.", "adsorption_energy_eV": {"r²SCAN+rVV10": -1.72, "rev-vdW-DF2": -1.16, "vdW-DF2": -0.7}, "agreement": "The 3 functionals agree on the sign. They span 1.02 eV, or 59% of r²SCAN+rVV10's value.", "lower_product_from_another_start": {"about": "So in r²SCAN+rVV10 the whole adsorbate is at best metastable. The barrier to this wasn't calculated and may be high, and other products may lie lower.", "binding": "It is split into C2H8NSi (bonded to the surface's Cu) and H (bonded to the surface's Cu). Within the adsorbate 1 Si–H bond opened.", "energy_from_the_same_zero_eV": {"r²SCAN+rVV10": -2.16, "rev-vdW-DF2": -1.61, "vdW-DF2": -0.51}}, "log10_of_the_desorption_rate_per_s": {"about": "Only an estimate, which takes the binding energy for the barrier. Its prefactor of 1e16 per second is assumed, and could be off by two or three powers of ten. Each 0.1 eV of error in the energy is about another, and r²SCAN+rVV10 mostly binds too strongly, so the true rate is probably higher, and may lie outside the range. A reaction may come first.", "150 °C": {"r²SCAN+rVV10": -4, "range_over_the_functionals": [-4, 8]}, "300 °C": {"r²SCAN+rVV10": 1, "range_over_the_functionals": [1, 10]}}, "in_r²SCAN+rVV10": {"geometry": {"about": "A bond here is a distance within 0.4 Å of the sum of two covalent radii, or 0.3 Å with H.", "binding": "Its Si is bonded to 5 Cu of the surface; 3 of its H are each bonded to 1 Cu of the surface; its N is bonded to 1 Cu of the surface.", "bonds_to_the_surface": {"adsorbate Si (which had bonds to 3 H and 1 N) to surface Cu": {"ang": [2.41, 2.45, 2.48, 2.48, 2.54], "bond_index_ICOBI": [0.32, 0.15, 0.14, 0.15, 0.11]}, "adsorbate H (which had bonds to 1 Si) to surface Cu": {"ang": [1.61, 1.62, 1.77], "bond_index_ICOBI": [0.14, 0.14, 0.08]}, "adsorbate N (which had bonds to 2 C and 1 Si) to surface Cu": {"ang": [2.1], "bond_index_ICOBI": [0.17]}}, "height_of_its_lowest_Si_over_the_outermost_Cu_ang": 1.21, "its_most_changed_bonds_free_and_adsorbed_ang": {"Si–H": [[1.483, 1.692], [1.483, 1.68], [1.496, 1.602]], "Si–N": [[1.717, 1.837]], "C–N": [[1.45, 1.473], [1.45, 1.47]]}, "angles_free_and_adsorbed_deg": {"at its bonded N": [[112.9, 120.3, 120.3], [108.5, 120.8, 120.8]]}, "largest_move_in_the_slab_but_for_H_ang": {"Cu": 0.11}, "shortest_distance_to_its_periodic_images_ang": 5.92}, "parts_of_the_energy_eV": {"straining_the_slab": 0.14, "straining_the_adsorbate": 3.37, "between_its_periodic_images_without_the_slab": -0.01, "joining_the_two_in_those_shapes": -5.22}, "rVV10's_term_within_the_whole_eV": -0.54, "bader_charges_e": {"net_on_the_adsorbate's_atoms": -0.3, "at_its_closest_bonds_before_and_after": {"adsorbate N (which had bonds to 2 C and 1 Si)": [-1.54, -1.42], "adsorbate Si (which had bonds to 3 H and 1 N)": [2.9, 2.1], "adsorbate H (which had bonds to 1 Si)": [-0.7, -0.56], "surface Cu": [-0.01, -0.04]}}, "dipole_of_the_free_adsorbate_debye": 1.03, "work_function_clean_and_covered_eV": [4.53, 3.92], "d_band_centre_of_the_clean_site_from_the_fermi_level_eV": {"Cu": -2.84}, "other_relaxed_structures": [{"binding": "Its Si is bonded to 2 Cu of the surface; 2 of its H are each bonded to 1 Cu of the surface.", "closest_bonds": ["adsorbate Si (which had bonds to 3 H and 1 N) to surface Cu, 2.33 Å", "adsorbate Si (which had bonds to 3 H and 1 N) to surface Cu, 2.33 Å"], "energy_from_the_same_zero_eV": -1.42}], "structure": {"about": "In Å, from the slab's nearest atom, with z along the outward normal.", "cell_ang": [[10.07, 0.0, 0.0], [0.0, 10.681, 0.0], [0.0, 0.0, 27.0]], "adsorbate": ["Si 1.34 -1.71 1.18", "H 0.19 -0.53 1.52", "H 2.59 -2.80 1.45", "H 2.44 -0.64 1.66", "C 0.77 -4.00 2.84", "N 0.23 -2.89 2.03", "C -1.02 -2.43 2.66", "H 0.04 -4.82 2.87", "H 0.96 -3.66 3.87", "H 1.70 -4.37 2.41", "H -1.72 -3.27 2.73", "H -0.84 -2.04 3.67", "H -1.49 -1.65 2.06"], "nearest_atoms_of_the_slab": ["Cu 0.00 0.00 0.00", "Cu 2.58 -3.48 -0.03", "Cu 2.62 0.04 0.04", "Cu -0.03 -3.52 0.04", "Cu 1.28 -1.74 -1.23", "Cu -2.50 0.05 -0.06", "Cu -2.53 -3.54 -0.07", "Cu 5.07 -3.53 -0.05", "Cu 3.85 -1.72 -1.25", "Cu 5.10 0.06 -0.05", "Cu -1.27 -1.75 -1.24", "Cu 0.03 -7.08 -0.04", "Cu 1.29 -5.29 -1.17", "Cu 1.29 1.81 -1.17", "Cu 2.54 -7.08 -0.04", "Cu 3.79 -5.30 -1.17", "Cu -1.22 1.82 -1.17"]}}, "as_the_other_functionals_relaxed_it": {"rev-vdW-DF2": {"lattice_longer_by_percent": 1.3, "binding": "3 of its H are each bonded to 1 Cu of the surface; its Si is bonded to 5 Cu of the surface; its N is bonded to 1 Cu of the surface.", "bond_from_its_H_to_Cu_ang": 1.63}, "vdW-DF2": {"lattice_longer_by_percent": 5.4, "binding": "Its N is bonded to 1 Cu of the surface.", "bond_from_its_N_to_Cu_ang": 2.29}}, "orbital_levels_from_the_vacuum_eV": {"about": "An empty level within 1.2 eV of the vacuum is left out.", "r²SCAN+rVV10": {"free_adsorbate": {"highest_filled": -5.36}}}, "runs_below": "They are those on the slab with its adsorbate, and any that ran out of memory. The references' had like inputs, and are left out with their warnings. The first steps were stopped after six on purpose, which the DFT code can call a failure.", "run_times": ["relaxations with a learned potential, and not DFT (85 atoms): 39 s on one shared H100.", "search for poses with the learned potential PET-MAD-S 1.6.0 and D3 (85 atoms): 1,116 s on 16 vCPUs (AMD EPYC).", "r²SCAN+rVV10 first steps from several poses in the DFT code, 4 runs (85 atoms): 643 to 1,918 s each on 8 vCPUs (AMD EPYC, Intel Xeon).", "r²SCAN+rVV10 relaxation, 2 runs (85 atoms): 115 to 335 s each on 8 vCPUs (AMD EPYC).", "r²SCAN+rVV10 single point, 3 runs (85 atoms): 478 to 770 s each on 16 vCPUs (Intel Xeon).", "rev-vdW-DF2 relaxation, 2 runs (85 atoms): 185 to 187 s each on 8 vCPUs (AMD EPYC).", "rev-vdW-DF2 single point, 2 runs (85 atoms): 120 to 195 s each on 16 vCPUs (Intel Xeon).", "vdW-DF2 relaxation, 2 runs (85 atoms): 1,051 to 1,464 s each on 8 vCPUs (AMD EPYC, Intel Xeon).", "vdW-DF2 single point, 2 runs (85 atoms): 110 to 112 s each on 16 vCPUs (AMD EPYC)."]}